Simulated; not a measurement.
{"formula": "Y", "space_group": "P6_3/mmc", "property": "electric field gradients and quadrupole couplings", "method": {"name": "r²SCAN", "program": "dft", "known_error": "In our tests on 74 crystals, none a known magnet or with a U, 83 quadrupole couplings lay typically 10% from the measured ones, but small ones can be far off, and in four salts with nearly degenerate d orbitals Fe's Mössbauer splittings were mostly 1.6 to 3 times too large."}, "notes": ["The gradients are for atoms at rest. Vzz is the tensor's principal value of largest size. A site's number counts its element's sites in the structure's order.", "The gradients are those of the magnetic state, whose order, uneven filling of the orbitals or slight distortion can give a site a gradient or an asymmetry that the structure's symmetry forbids. Where it makes a site's atoms differ, the largest is given.", "The remaining notes are on the crystal's structure and ground state.", "A crystal with this formula and space group has been made, but this one began from another, predicted structure, and needn't have the same arrangement of atoms.", "r²SCAN can give a metal moments that are too large, or that the real one lacks, and can choose the wrong order."], "values": {"sites": {"Y1": {"Vzz_1e21_V_per_m2": 1.24, "asymmetry": 0.0, "Vzz_axis": "along c"}, "Y2": {"Vzz_1e21_V_per_m2": -0.18, "asymmetry": 0.0, "Vzz_axis": "along c"}}}, "structure": {"cell": {"a": 3.63, "c": 11.789}, "sites": [["Y", "2a", 0, 0, 0], ["Y", "2c", "1/3", "2/3", 0.25]], "relaxed_in": "r²SCAN", "starting_structure": "a calculated one from the Alexandria database"}, "ground_state": {"method": "r²SCAN", "program": "dft", "energy_above_hull_meV_per_atom": 31, "magnetic_order": "antiferromagnetic"}, "notes_on_the_results": {"notes": ["The remaining notes are on the crystal's structure and ground state.", "Another structure of this formula, a measured one (COD 9010984) in space group P6_3/mmc too but with its atoms arranged differently, lies 31 meV per atom below the crystal."]}, "run_times": {"this_property": ["r²SCAN single point with electric field gradients, 2 runs (4 atoms, spin-polarised): 49 s (3,703 k-points) and 2.1 min (9,610 k-points) on 16 vCPUs (AMD EPYC)."]}}